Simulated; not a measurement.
{"formula": "BiCrS2", "space_group": "P2/c", "property": "orbital make-up of the electronic states", "method": {"name": "r²SCAN, with Löwdin's projections of the states", "program": "our DFT code", "known_error": "In our tests on 61 crystals, our DFT code and VASP agreed within 0.05 eV on a centre and 1 point on a share nine times in ten, but another choice of orbitals often changes a share by 10 to 60% of itself, and typically moves a centre by 0.1 eV, or by 0.3 for an early metal's d and 0.7 for a metal's p."}, "notes": ["Our DFT code projects the states on free atoms' orbitals, made orthogonal by Löwdin's method, and our own script averages over energy, so counts and shares are approximate.", "A shell's centre is the mean energy of the middle 80% of its filled states, over all its element's atoms, and its marks are the means around their 10% and 90% points. Its count includes its share of the bonds, so a formally empty shell has one too.", "Energies are from the Fermi level, and states are counted down to −17 eV. A shell may have gaps between its marks, so its centre is a mean and needn't be a level. Weight in a distant band can pull a mark far out, and the centre too.", "Densities of states are of both spins, and are converged to about 5%, except beside narrow peaks and in dips. Those at the Fermi level are averaged over about 0.1 eV, so beside a steep edge they take in its tail.", "The rest of the states lies in shells that aren't named, such as most elements' outer s, or in no orbital, as between the atoms. Most metals' empty p shells aren't projected on, so their neighbours' counts and shares take in part of that weight.", "These states are calculated without spin–orbit coupling, which would split Bi 6p.", "The remaining notes are on the crystal's structure and ground state.", "Without a U, r²SCAN can turn an insulating sulfide or selenide with moments into a metal, as r²SCAN did GaV₄S₈ in our tests, though most such metals had no gap in HSE06 either.", "r²SCAN can give a metal moments that are too large, or that the real one lacks, and can choose the wrong order."], "values": {"filled_shells": {"Bi 6s": {"electrons_per_atom": 1.9, "centre_eV": -10.99, "lower_mark_eV": -13.3, "upper_mark_eV": -6.2}, "Bi 6p": {"electrons_per_atom": 2.7, "centre_eV": -3.16, "lower_mark_eV": null, "upper_mark_eV": -0.8}, "Cr 3d": {"electrons_per_atom": 4.7, "centre_eV": -2.82, "lower_mark_eV": -6.1, "upper_mark_eV": -1.3}, "S 3p": {"electrons_per_atom": 4.7, "centre_eV": -3.66, "lower_mark_eV": -5.6, "upper_mark_eV": -1.5}}, "states_at_the_fermi_level_per_eV_per_atom": 0.12, "mean_states_per_eV_per_atom_in_ranges_from_the_fermi_level": {"−1.5 to 0 eV": 0.39, "−0.3 to 0 eV": 0.11, "0 to 0.3 eV": 0.13, "0 to 1.5 eV": 0.38}, "shares_at_the_fermi_level_percent": {"Bi 6p": 76, "S 3p": 8, "Cr 3d": 7, "Bi 6s": 6, "the rest": 4}, "states_at_the_fermi_level_per_eV_per_atom_of_its_element": {"Bi 6s": 0.031, "Bi 6p": 0.36, "Cr 3d": 0.031, "S 3p": 0.018}}, "structure": {"cell": {"a": 8.421, "b": 3.516, "c": 6.125, "beta": 104.18}, "sites": [["Bi", "2e", 0, 0.1932, 0.25], ["Cr", "2f", 0.5, 0.7495, 0.25], ["S", "4g", 0.3437, 0.2464, 0.3646]], "relaxed_in": "r²SCAN", "starting_structure": "a calculated one from the Alexandria database"}, "ground_state": {"method": "r²SCAN", "program": "our DFT code", "energy_above_hull_meV_per_atom": 0, "magnetic_order": "antiferromagnetic"}, "notes_on_the_results": {"notes": ["Part of Bi 6p lies far down, among the s bands, which pull its lower mark down to −8.4 eV, so that isn't given as a value.", "Within 1.5 eV of the Fermi level the density of states, per eV and atom and averaged over about 0.1 eV, is highest (0.94) at the upper end of that range. Within 1.5 eV of the Fermi level it is lowest (0.10) at −0.30 eV.", "The remaining notes are on the crystal's structure and ground state.", "The crystal's relaxation began in space group C2/m with 8 atoms in the primitive cell, and didn't keep that symmetry."]}, "run_times": {"this_property": ["Our DFT code, r²SCAN single point with density of states (16 atoms, 180 k-points, 836-point k-mesh for the density of states, spin-polarised): 4.5 min on 16 vCPUs (Intel Xeon)."]}}